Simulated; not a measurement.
{"formula": "ZrS2", "space_group": "P-3m1", "property": "point defect", "of": {"defect": "Al on Zr's site"}, "method": {"name": "r²SCAN+rVV10 supercell at one k-point, searched from several starting structures in PBEsol, corrected for its size, and set against HSE06's band edges", "program": "VASP 6.6.1, with our DFT code for the band edges and the permittivity, and pydefect 0.10.1 for the correction", "known_error": "Twenty-four acceptors' levels were 0.26 eV from measured ones on average, and mostly too deep; formation energies were 0.5 eV off for Schottky and Frenkel pairs, nearly all in halides, and a like calculation of neutral oxygen vacancies was 0.8 eV off."}, "notes": ["Charges from +1 to −1 were calculated, in a supercell of 54 atoms whose images lie 11.0 Å apart. There, at one mean-value k-point, away from Γ, VASP relaxed nine defect structures with PBEsol, and then, with r²SCAN+rVV10, the best at each charge that the defect held. A relaxation stops, often at its first step in the second functional, once it is predicted to gain under 4 meV more in the first or 8 meV in the second, and that gain is counted. One that runs out of steps may have up to 50 meV left. The size correction (after Kumagai and Oba) uses a static permittivity of 6 to 43 by axis.", "This Al has no valence electron left to give once the defect's charge is −1, so at +1 the further holes are on the host's atoms. Only the nearest neighbours are listed, so longer bonds may be left out.", "The remaining notes are on the crystal's structure and ground state.", "A crystal with this formula and space group has been made, but this one began from another, predicted structure, and needn't have the same arrangement of atoms.", "The gap in r²SCAN+rVV10 is typically 20 to 30% too narrow, by our tests."], "caution": "Some of these results are doubtful; see the notes after them.", "structure": {"cell": {"a": 3.674, "c": 5.862}, "sites": [["Zr", "1a", 0, 0, 0], ["S", "2d", "1/3", "2/3", 0.2461]], "relaxed_in": "r²SCAN+rVV10", "starting_structure": "a guess, made by putting other elements into another crystal's structure, and relaxing or resizing it with learned potentials"}, "values": {"host_band_gap_eV": 1.68, "stable_charges": [1, -1], "further_charges_may_be_stable": true, "transition_levels": [{"charges": "+1/-1", "above_valence_band_eV": 0.23, "below_conduction_band_eV": 1.45}], "formation_energy_with_fermi_level_at_valence_band_top_eV": {"+1": 1.45, "-1": 1.9}, "formation_energy_with_fermi_level_in_mid_gap_eV": 1.07, "growth_for_these_energies": {"favours_the_defect": "most", "chemical_potentials_from_elements_at_0_K_eV": {"Al": -2.6, "Zr": -4.65}, "in_equilibrium_with": ["solid ZrS₃ from the Materials Project", "solid Al₂S₃ from the Materials Project"]}}, "ground_state": {"method": "r²SCAN+rVV10", "program": "our DFT code", "energy_above_hull_meV_per_atom": 0, "magnetic_order": "none"}, "notes_on_the_results": {"notes": ["Aligned by the mean electrostatic potential, HSE06's valence-band top lies 0.31 eV below r²SCAN+rVV10's, and its conduction-band bottom 0.20 eV above r²SCAN+rVV10's, whose gap is 1.17 eV with the supercell's settings. Unless it is said below, a deep level stays put while those edges move, so its depth changes by that edge's shift.", "The level (+1/−1) takes more than one electron at once, but there the charge 0 lies 0.06 eV higher with its hole self-trapped (and its self-interaction taken out), so near that a negative U isn't shown.", "At a charge of −1, it has 6 S at 2.46 Å, where Zr had 6 S at 2.57 Å. At a charge of +1, it has 6 S at 2.29 to 2.51 Å, where Zr had 6 S at 2.57 Å, and lies 0.5 Å off the site, and 2 S atoms have moved 0.7 Å towards the defect's site, and two S have formed a bond of 2.20 Å.", "The following capture's numbers are only for information, and aren't settled, since one of its two states is never stable. At a charge of 0 the defect can capture an electron from the conduction-band bottom, which frees 1.51 eV. The atoms then move, by 3.5 amu^½ Å in mass-weighted distance, and give 0.62 eV to phonons, so the emission peaks at 0.88 eV. Of that relaxation, 0.18 eV is the correction for the cell's size, mostly for the ions' polarisation beyond it. The motion and its forces are only those within the cell. By the forces that set off that motion, the phonons' mean energy is 28 meV, and so the Huang–Rhys factor is 22. That makes the band 0.31 eV wide at half its height in the cold, and 0.44 eV at 300 K. The two states' parabolas cross 0.31 eV up, which is the classical barrier to capture without light. Any error in HSE06's gap passes into these energies. This capture is at the level (0/−1), 0.17 eV above the valence-band top and 1.51 eV below the conduction-band bottom. That isn't among the levels above, since the state at a charge of 0 misses being stable by 0.06 eV where it comes nearest. In that state the hole traps itself. It is shared by two S, which close from 3.44 to 3.08 Å and hold 34% and 31% of its orbital.", "With the Fermi level at the valence-band top, the formation energy is 1.73 eV at a charge of 0. By these runs that charge is never stable.", "The remaining notes are on the crystal's structure and ground state.", "The crystal's relaxation began in space group P-3m1 with 9 atoms in the primitive cell, and ended within 0.03 Å of a smaller cell in that group."]}, "run_times": {"this_property": ["Our DFT code, r²SCAN single point, 2 runs (3 atoms): 3 s (144 k-points) and 4 s (700 k-points) on 4 vCPUs (AMD EPYC).", "Our DFT code, r²SCAN single point with band energies, 2 runs (3 atoms, 144 k-points): 4 s (bands at 41 k-points) and 6 s (bands at 127 k-points) on 4 vCPUs (AMD EPYC).", "Our DFT code, HSE06 single point with band energies (3 atoms, 288 k-points, bands at 3 k-points): 15 s on 16 vCPUs (Intel Xeon).", "Our DFT code, r²SCAN single point with band energies (3 atoms, 288 k-points, bands at 4 k-points): 4 s on 4 vCPUs (Intel Xeon).", "Our DFT code, r²SCAN DFPT Γ-point phonons, permittivity and Born charges with their ground state (3 atoms, 288 k-points, further k-points of its own for the field's response): 17 s on 4 vCPUs (Intel Xeon).", "pydefect, finite-size charge corrections, 12 runs: 2 to 3 s each on 4 vCPUs (Intel Xeon), summing to 32 s.", "Its runs, timed or not, include those on the perfect crystal, and any on an element, but not those behind its hull of competing phases."]}}